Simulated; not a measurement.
{"formula": "Sr2Ga5Ge", "space_group": "Cmcm", "property": "electric field gradients and quadrupole couplings", "method": {"name": "r²SCAN", "program": "dft", "known_error": "In our tests on 74 crystals, 83 quadrupole couplings of various elements lay typically 10% from the measured ones, and within 25% four times in five, though small ones can be far off."}, "notes": ["The gradients are for atoms at rest. Vzz is the tensor's principal value of largest size. A coupling is the size of eQVzz/h, for the isotope's tabulated quadrupole moment Q (Stone, IAEA, INDC(NDS)-0833, 2021). A site's number counts its element's sites in the structure's order."], "caution": "Some of these results are doubtful; see the notes after them.", "values": {"sites": {"Sr1": {"Vzz_1e21_V_per_m2": -1.44, "asymmetry": 0.52, "isotope": "87Sr", "quadrupole_coupling_size_MHz": 10.7, "highest_NQR_line_MHz": 1.74}, "Sr2": {"Vzz_1e21_V_per_m2": 1.34, "asymmetry": 0.26, "isotope": "87Sr", "quadrupole_coupling_size_MHz": 9.89, "highest_NQR_line_MHz": 1.64}, "Ga1": {"Vzz_1e21_V_per_m2": -7.14, "asymmetry": 0.5, "Vzz_axis": "along c", "isotope": "69Ga", "quadrupole_coupling_size_MHz": 29.5, "highest_NQR_line_MHz": 15.4}, "Ga2": {"Vzz_1e21_V_per_m2": 9.58, "asymmetry": 0.8, "Vzz_axis": "at 76° to its shortest bond (to Ga)", "isotope": "69Ga", "quadrupole_coupling_size_MHz": 39.6, "highest_NQR_line_MHz": 21.8}, "Ga3": {"Vzz_1e21_V_per_m2": -1.96, "asymmetry": 0.55, "Vzz_axis": "along a", "isotope": "69Ga", "quadrupole_coupling_size_MHz": 8.11, "highest_NQR_line_MHz": 4.26}, "Ge": {"Vzz_1e21_V_per_m2": -8.7, "asymmetry": 0.1, "isotope": "73Ge", "quadrupole_coupling_size_MHz": 41.3, "highest_NQR_line_MHz": 6.87}}}, "structure": {"cell": {"a": 4.484, "b": 18.207, "c": 8.839}, "sites": [["Sr", "4a", 0, 0, 0], ["Sr", "4c", 0, 0.2042, 0.25], ["Ga", "4c", 0, 0.4287, 0.25], ["Ga", "8f", 0, 0.1791, 0.6097], ["Ga", "8f", 0, 0.3578, 0.5052], ["Ge", "4c", 0, 0.5687, 0.25]], "relaxed_in": "r²SCAN", "starting_structure": "a calculated one from the Alexandria database"}, "ground_state": {"method": "r²SCAN", "program": "dft", "energy_above_hull_meV_per_atom": 52, "magnetic_order": "none"}, "notes_on_the_results": {"notes": ["By Löwdin's projections, Ga1's p orbital along the axis of Vzz holds 0.75 electrons, and the two across it 0.62 each on average; Ga2's p orbital along the axis of Vzz holds 0.57 electrons, and the two across it 0.73 each on average; Ga3's p orbital along the axis of Vzz holds 0.76 electrons, and the two across it 0.72 each on average. These counts move charge from anions to cations, so they compare only between sites with like neighbours, and to about 0.03 electron. In our tests an imbalance of under 0.2 electron followed the gradient poorly.", "At Sr1, Sr2 and Ge, a coarser mesh of k-points may change the gradient by up to a quarter, or by 0.04 × 10²¹ V/m² where it is small."]}, "run_times": {"this_property": ["r²SCAN single point with electric field gradients, 2 runs (16 atoms): 18 s (270 k-points) and 28 s (600 k-points) on 16 vCPUs (AMD EPYC).", "r²SCAN single point (16 atoms, 270 k-points): 25 s on 16 vCPUs (AMD EPYC).", "Together these used 19 vCPU-minutes."]}}